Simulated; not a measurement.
{"formula": "ZrS3", "space_group": "P2_1/m", "property": "infrared spectrum", "method": {"name": "r²SCAN+rVV10, from the harmonic vibrations at Γ and the Born charges, with the response to a field in r²SCAN", "program": "dft", "known_error": "In our tests of r²SCAN on 200 measured infrared and Raman lines of 41 crystals, half of the frequencies were within 1.6% and nine in ten within 7%, soft ones worst, but no intensity was compared with a measurement."}, "notes": ["By symmetry, the optical modes are 8Ag + 4Bg, seen in Raman spectra alone; and 3Au + 6Bu, seen in infrared spectra alone.", "The lines are at their harmonic, transverse frequencies. Stability away from Γ wasn't calculated. Only some are described one by one, mostly the strongest. Intensities are areas, averaged over directions and for a mole of the formula as it's written. A relative one has the largest as 100, and is null where symmetry forbids the line. Brackets give the direction of the field that is absorbed. Only the main shares of the kinetic energy are given.", "The remaining notes are on the crystal's structure and ground state.", "The gap in r²SCAN+rVV10 is typically 20 to 30% too narrow, by our tests."], "structure": {"cell": {"a": 5.147, "b": 3.637, "c": 9.014, "beta": 97.38}, "sites": [["Zr", "2e", 0.2153, 0.25, 0.3453], ["S", "2e", 0.0274, 0.25, 0.8284], ["S", "2e", 0.626, 0.25, 0.8316], ["S", "2e", 0.7375, 0.25, 0.4456]], "relaxed_in": "r²SCAN+rVV10", "starting_structure": "a calculated one from the Materials Project"}, "values": {"infrared_active_lines": 9, "strongest_line_cm-1": 242, "its_intensity_km_per_mol": 683, "total_intensity_km_per_mol": 1050, "highest_polar_longitudinal_frequency_cm-1": 537, "lines": [{"frequency_cm-1": 83, "symmetry": "Ag", "relative_intensity": null, "raman_active": true, "kinetic_energy": "S 74%, Zr 26%", "motion": "shifts S₂ groups"}, {"frequency_cm-1": 236, "symmetry": "Bu (⊥ b)", "relative_intensity": 9, "raman_active": false, "kinetic_energy": "S 100%", "motion": "stretches Zr–S"}, {"frequency_cm-1": 242, "symmetry": "Au (∥ b)", "relative_intensity": 100, "raman_active": false, "kinetic_energy": "Zr 50%, S 50%", "motion": "stretches Zr–S"}, {"frequency_cm-1": 276, "symmetry": "Bu (⊥ b)", "relative_intensity": 3, "raman_active": false, "kinetic_energy": "S 77%, Zr 23%", "motion": "shifts S₂ groups"}, {"frequency_cm-1": 298, "symmetry": "Bu (⊥ b)", "relative_intensity": 26, "raman_active": false, "kinetic_energy": "S 59%, Zr 41%", "motion": "stretches Zr–S"}, {"frequency_cm-1": 349, "symmetry": "Bu (⊥ b)", "relative_intensity": 11, "raman_active": false, "kinetic_energy": "S 72%, Zr 28%", "motion": "stretches Zr–S"}, {"frequency_cm-1": 533, "symmetry": "Bu (⊥ b)", "relative_intensity": 5, "raman_active": false, "kinetic_energy": "S 99%", "motion": "stretches S–S"}, {"frequency_cm-1": 537, "symmetry": "Ag", "relative_intensity": null, "raman_active": true, "kinetic_energy": "S 99%", "motion": "stretches S–S"}], "all_absorbing_lines_cm-1": [99, 137, 218, 236, 242, 276, 298, 349, 533], "their_relative_intensities": [0, 0, 0, 9, 100, 3, 26, 11, 5]}, "ground_state": {"method": "r²SCAN+rVV10", "program": "dft", "energy_above_hull_meV_per_atom": 0, "magnetic_order": "none"}, "notes_on_the_results": {"notes": ["The Born charges, as means over directions and each element's atoms, are 3.55 for Zr and −1.18 for S."]}, "run_times": {"this_property": ["r²SCAN+rVV10 finite-difference Γ-point phonons with their ground state (8 atoms, 96 k-points): 3.0 min on 16 vCPUs (AMD EPYC).", "r²SCAN DFPT permittivity and Born charges with their ground state (8 atoms, 96 k-points, 640-point k-mesh for the field's response in a reduced basis): 3.6 min on 16 vCPUs (Intel Xeon).", "Together these used 1.8 vCPU-hours."]}}